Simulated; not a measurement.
{"formula": "AgPdCrO4", "space_group": "Imma", "property": "refractive index and optical absorption", "method": {"name": "r²SCAN+U by independent particles, moved to HSE06's gap, without excitons, local fields, phonons or spin–orbit coupling", "program": "dft", "known_error": "We have no test on magnets, and in our tests on 54 other crystals with direct gaps over 1.2 eV, it missed the refractive index measured below the gap by 3% on average."}, "notes": ["The onsets share the error of HSE06's gap. In our tests on 44 magnetic insulators of 3d metals, HSE06 missed the measured gap, mostly an edge of absorption, by 0.7 eV on average, and was usually too wide.", "The remaining notes are on the crystal's structure and ground state.", "In our tests on oxides, the gap in r²SCAN with a U missed measured ones by 0.5 eV on average, and was about as often too wide as too narrow.", "r²SCAN+U can choose the wrong magnetic order, or give one to a crystal that really has none."], "caution": "Some of these results are doubtful; see the notes after them.", "values": {"refractive_index_at_long_wavelengths": 3.01, "electronic_permittivity": 9.06, "refractive_index_at_589_nm": 3.91, "refractive_index_at_589_nm_by_polarisation": {"along a": 4.07, "along b": 3.61, "along c": 4.04}, "birefringence_at_long_wavelengths": 0.104, "birefringence_at_589_nm": 0.454, "abbe_number": null, "onset_of_direct_absorption_at_1_per_μm_eV": 1.6, "onset_above_band_gap_eV": 0.04, "onset_of_direct_absorption_at_10_per_μm_eV": 1.85, "direct_absorption_at_589_nm_per_μm": 23, "efficiency_of_an_ideal_solar_cell_0.5_μm_thick_by_direct_absorption_percent": 30.0}, "structure": {"cell": {"a": 6.046, "b": 6.339, "c": 8.677}, "sites": [["Ag", "4e", 0, 0.25, 0.6401], ["Pd", "4a", 0, 0, 0], ["Cr", "4c", 0.25, 0.25, 0.25], ["O", "8h", 0, 0.0469, 0.2324], ["O", "8i", 0.2133, 0.25, 0.0203]], "relaxed_in": "r²SCAN+U (U = 1 eV on Cr)", "starting_structure": "a calculated one from the Alexandria database"}, "ground_state": {"method": "r²SCAN+U", "program": "dft", "energy_above_hull_meV_per_atom": 46, "magnetic_order": "antiferromagnetic"}, "notes_on_the_results": {"notes": ["Every transition is moved up by 0.81 eV, which makes the least direct gap 1.57 eV, as in HSE06. That is also its band gap.", "The transition across r²SCAN+U's least direct gap is weak: its Kane energy 2|p|²/m is 0.04 eV, as a mean over polarisations (0.11 along a, 0.00 along b and 0.00 along c). No transition at that point up to 3.0 eV higher has a mean Kane energy of 1 eV.", "Some polarisation reaches 1 per μm at 1.57 eV, and at 1.65 eV all of them do, a spread of 0.08 eV. By axis, it is first reached at 1.57 eV along a, 1.61 eV along b and 1.65 eV along c.", "Up to 9 eV, the mean ε₂, smoothed, has peaks of 12 at 2.5 eV and 7.5 at 5.4 eV.", "Light of 589 nm lies above the direct gap, so the index there is the real part of a complex one, which we haven't tested and which can change fast with the wavelength. The mean index doesn't rise from 656 nm to 486, where it is 3.83 and 3.19, so it has no Abbe number.", "Sunlight (AM1.5G) offers 26.7 mA/cm² above the band gap of 1.57 eV, of which a film 500 nm thick on a mirror, with no reflection at its front, absorbs 25.7. With only the radiative loss of a perfect absorber with that gap, a film's efficiency would be 30.0%. That is as uncertain as the absorption near the edge.", "The shift exceeds the gap that it corrects, so the strength of the absorption near the edge is uncertain. Where that absorption is strong, the index is uncertain too, even at long wavelengths. In a magnet one shift for all transitions is crude, and those within an ion's own shell, which colour many such crystals, are missing."]}, "run_times": {"this_property": ["HSE06 single point with band energies (28 atoms, 24 k-points, bands at 6 k-points, spin-polarised): 94 s on 16 vCPUs (AMD EPYC).", "r²SCAN+U single point with independent-particle optics, 2 runs (28 atoms, 108 k-points, spin-polarised): 63 s (1 k-point for the optics, 75 empty bands) and 32 min (116 empty bands) on 16 vCPUs (AMD EPYC).", "Together these used 9.3 vCPU-hours."]}}